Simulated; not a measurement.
{"formula": "Zn3As2", "space_group": "P4_2/nmc", "property": "relaxed structure and ground state", "method": {"name": "r²SCAN0", "program": "dft", "in_general": "The crystal is relaxed with density functional theory in a plane-wave PAW code, using r²SCAN0, a hybrid of r²SCAN with a quarter of exact exchange, with spin. DFT starts from a learned potential's guess (PET-MAD or PET-OMat) where that lies near the starting structure, and from the starting structure too where the guess goes far. A few collinear magnetic orders are tried wherever a moment survives, and the relaxation keeps the starting symmetry unless such an order lowers it. All this is at 0 K, for perfectly ordered crystals, without zero-point energy, spin–orbit coupling, a Hubbard U or long-range dispersion forces. Here r²SCAN relaxes each crystal first and searches its magnetic orders. r²SCAN0 then relaxes it again on a coarser k-mesh, and its energy is corrected to the usual mesh by the change that r²SCAN shows between the two. In HSE06, where we tested it, that leaves an error of about 2 meV per atom in an insulator, and up to 20 in a metal. Where both functionals give a crystal no moments and a gap of over 0.15 eV, and r²SCAN shows that the coarser mesh displaces its structure, that is corrected in the same way.", "caveats": ["r²SCAN0 is meant for wide gaps. In our tests, those that it put under 5 eV were 0.8 eV too wide on average."]}, "values": {"volume_Å3_per_atom": 20.29, "density_g_per_cm3": 5.66, "formation_energy_eV_per_atom": -0.304, "band_gap_eV": 1.48, "least_direct_gap_eV": 1.48, "magnetic_order": "none"}, "structure": {"origin_choice": 2, "cell": {"a": 8.321, "c": 11.721}, "sites": [["Zn", "8g", 0.25, 0.0312, 0.135], ["Zn", "8g", 0.25, 0.503, 0.3956], ["Zn", "8g", 0.25, 0.5302, 0.859], ["As", "4c", 0.75, 0.25, 0.0024], ["As", "4d", 0.25, 0.25, 0.4952], ["As", "8f", 0.003, 0.997, 0.25]], "relaxed_in": "r²SCAN0", "starting_structure": "a calculated one from the Materials Project", "before_relaxation": {"space_group": "P4_2/nmc", "origin_choice": 2, "cell": {"a": 8.327, "c": 11.736}, "sites": [["Zn", "8g", 0.25, 0.0304, 0.1362], ["Zn", "8g", 0.25, 0.5032, 0.3962], ["Zn", "8g", 0.25, 0.528, 0.8601], ["As", "4c", 0.75, 0.25, 0.0033], ["As", "4d", 0.25, 0.25, 0.4963], ["As", "8f", 0.0023, 0.9977, 0.25]]}}, "notes_on_the_results": {"notes": ["Relaxed Zn₃As₂: space group P4_2/nmc, 40 atoms in the primitive cell, 20.29 Å³ per atom, 5.66 g/cm³", "Neighbours: Zn1 has 4 As (1 at 2.45, 2 at 2.47 and 1 at 2.84 Å) and 3 Zn (1 at 3.07 and 2 at 3.13 Å) [ZnAs₄ tetrahedron, uneven bonds, angles 102 to 117°]. Zn2 has 4 As (2 at 2.41 and 2 at 2.67 Å) and 5 Zn (1 at 3.07, 2 at 3.13 and 2 at 3.17 Å) [ZnAs₄ tetrahedron, uneven bonds, angles 101 to 120°]. Zn3 has 4 As (1 at 2.45, 2 at 2.48 and 1 at 2.83 Å) and 2 Zn at 3.17 Å [ZnAs₄ tetrahedron, uneven bonds, angles 101 to 116°]. As1 has 6 Zn (2 at 2.41, 2 at 2.45 and 2 at 2.84 Å). As2 has 6 Zn (2 at 2.41, 2 at 2.45 and 2 at 2.83 Å). As3 has 6 Zn (2 at 2.47, 2 at 2.48 and 2 at 2.67 Å).", "Formation energy: −0.304 eV per atom, from hcp Zn (space group P6_3/mmc) and grey As (space group R-3m).", "Magnetism: no moments.", "r²SCAN had relaxed the crystal to 20.29 Å³ per atom.", "Band gap (r²SCAN0): 1.48 eV, direct, at Γ. On this structure r²SCAN's gap is 0.22 eV, and direct. r²SCAN0 is meant for wide gaps. In our tests, those that it put under 5 eV were 0.8 eV too wide on average."]}, "run_times": {"this_calculation": ["The learned potential PET-MAD, first guess at the structure, which DFT may not use (40 atoms): 9 s on 4 vCPUs (AMD EPYC).", "r²SCAN single point, 4 runs (40 atoms): from 18 s (3×3×3 k-mesh, spin-polarised, light settings) to 39 s (18 k-points, spin-polarised) on 16 vCPUs (AMD EPYC), summing to 1.7 min.", "r²SCAN single point, 2 runs (40 atoms): 29 s (3×3×3 k-mesh, light settings) and 41 s (18 k-points) on 4 vCPUs (AMD EPYC).", "r²SCAN relaxation (40 atoms, 36 k-points, 4 steps): 53 s on 16 vCPUs (AMD EPYC).", "r²SCAN0 relaxation (40 atoms, 18 k-points, 6 steps): 16 min on 32 vCPUs (AMD EPYC).", "r²SCAN single point with band energies, 2 runs (40 atoms, 36 k-points): 22 s (bands at 4 k-points) and 52 s (bands at 42 k-points) on 16 vCPUs (AMD EPYC).", "r²SCAN0 single point (40 atoms, 8 k-points): 5.1 min on 32 vCPUs (Intel Xeon).", "Together these used 12 vCPU-hours."]}}